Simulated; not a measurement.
{"fragment": "Ir(CH2CHCH2)(CO)3", "formula": "IrC6H5O3", "covered_by": "CO*, 9 in the cell, or 5.6 a nm²", "face": "Ir(111)", "about": "Part of a network of reactions for the thermal atomic layer deposition of Ir on itself. The slab was cut from the crystal at rev-vdW-DF2's lattice (a = 3.859 Å), and is 11.1 Å thick, with its lowest 67% of atoms held. In rev-vdW-DF2's tests of this slab with Cl, CO and an adatom, a finer k-mesh than the energies' moved an energy of adsorption by up to 0.02 eV (1.0%), a wider cell (where the site was the same) by 0.05 eV (2.3%), and more held layers by 0.06 eV (2.9%), where the percentages are of those energies' mean size.", "method": "Plane-wave PAW DFT in our DFT code. rev-vdW-DF2 made the structures and vibrations, from starts that learned potentials proposed, and r²SCAN+rVV10, optB88-vdW and RPBE are single points on those structures. optB88-vdW is close kin to rev-vdW-DF2, so their agreement shows little. RPBE has no dispersion, so it binds large fragments too weakly, to the slab and to each other. A star marks what is adsorbed. Energies are electronic, with no zero-point energy unless they say so. PET-MAD ran with D3 dispersion. The slab is Ir150, with its lowest 100 atoms held, in a cell of 1.61 nm² by 30 Å, with a dipole correction. Its k-mesh is 2×2 shifted for structures and 3×3 shifted for energies, which are extrapolated from a Gaussian smearing of 0.2 eV. Each energy had a search for lower electronic states. rev-vdW-DF2's also tested for a magnet, and the other methods have spin only where it found one. In a bond or a structure the slab's atoms are marked (s) and the layer's (l), and z is from the slab's highest atom under the layer alone. Atoms count as bonded within 1.22 times the sum of their covalent radii plus 0.1 Å, and hollows of different stacking aren't told apart. Wavenumbers are with the slab held still, so by the reduced mass the stretch of a bond to one of its atoms is too low, by up to about half where that atom is much the lighter. The layer is held still too, so the stretch of a heavy atom's bond to one of its light atoms can be several times too low. The layer's copies are spectators, and whatever the equation names is added to them. Every structure has that same count, which stay whole on the slab but are arranged anew, and its energy is taken against the layer alone, as its own search arranged it, which needn't be the lowest way. What is added can squeeze the spectators into the rest of a small cell, which can cost more than on a wide face at this coverage. Only a metal atom that is added, bare or in a complex, may bond to spectators, and not if one of its ligands is their like. Any other bond to one counts as another species, and so as another step. Whether such a layer would form, or last at a process's temperature, isn't tested here.", "the_layer_alone_in_rev-vdW-DF2": {"copies_by_their_bonds": {"C to 1 Ir": 9}}, "known_errors": ["Against 9 binding energies of H, O and small molecules on Ru, Rh and Ir, derived from measurements, the mean absolute error was 0.33 eV (29% of the mean size) in rev-vdW-DF2, 0.49 (43%) in r²SCAN+rVV10, 0.33 (29%) in optB88-vdW and 0.29 (25%) in RPBE. In rev-vdW-DF2, all of them were too strong. RPBE's error is mostly that of NH₃ and two alkanes, which it binds too weakly or not at all. In rev-vdW-DF2, 7 differences between them of over 0.2 eV (0.61 on average) were 25% off, and 100% had the right sign. So rev-vdW-DF2 missed our pass mark (0.2 eV and 25%, with differences under 50% off and 85% right in sign). Trends between faces are barely tested. No measured case had a halogen, a precursor or a large ligand, or was on Mo or a compound.", "In all 26 whole reactions that were checked against tabulated enthalpies (of metal halides, carbonyls and RuO₄), all four methods put the way from the gaseous precursor to the film too far uphill, by a mean 1.6 to 1.9 eV a molecule (47% to 57% of the mean size). Their spread doesn't show this error, and how it's shared among the steps is unknown.", "That check is of clean faces. Among spectators only two values were checked, water's binding among O on Ru and CO's barrier to burning among O on Rh (with 0.44 of a layer, against the measured 0.5), and the mean absolute error was 0.18 eV (20% of the mean size) in rev-vdW-DF2, 0.33 (37%) in r²SCAN+rVV10, 0.18 (21%) in optB88-vdW and 0.27 (30%) in RPBE. These are too few for a pass.", "A lower arrangement may exist. A fragment that is no step's reactant has seldom had such a start.", "Of 161 random states and tops on covered faces, a search twice as long from another seed found one lower by over 0.1 eV for 29 (18%), by 1.12 eV at most, and only a higher one for 25. It found one for 1 of the 2 that had none.", "In 14 random cases with no spin in the narrower cells, VASP's r²SCAN+rVV10 gave the saddles' heights over their two ends within 0.008 eV of this program's on average (1.0% of their mean size), and 0.04 eV at worst."], "search": "The learned potential PET-MAD relaxed 56 starts, and then 32 changes to the lowest. The starts brought the free molecule down onto the layer or into a hole in it, or took its poses from the clean face, so a lower form may lie behind a barrier. One more had DFT's state on the clean face, held while the spectators settled. Some were set aside, as it broke up (4 starts). Another learned potential relaxed the lowest again. DFT relaxed 5 of the proposed structures.", "reaction": "Ir(CH2CHCH2)(CO)3(g) → Ir(CH2CHCH2)(CO)3*", "its_energy_eV": {"covered": {"rev-vdW-DF2": -3.25, "r²SCAN+rVV10": -3.93, "optB88-vdW": -3.17, "RPBE": -0.48, "range": "3.45 eV, 127% of their mean size (0.76 eV without RPBE)", "signs": "agree"}, "clean": {"rev-vdW-DF2": -3.91, "r²SCAN+rVV10": -4.57, "optB88-vdW": -3.78, "RPBE": -1.8}}, "rise_from_the_clean_face_eV": {"rev-vdW-DF2": 0.66, "r²SCAN+rVV10": 0.64, "optB88-vdW": 0.62, "RPBE": 1.31, "range": "0.69 eV, 85% of their mean size (0.04 eV without RPBE)", "signs": "agree"}, "entrance": "PET-MAD pressed the molecule through the layer onto the slab and lifted it off in several ways, and DFT relaxed only the highest point of the lowest one or two, with the height of its centre held and springs that keep its bonds from stretching far, which can raise it. A point whose layer then moved by over 0.8 Å is passed over, so the easiest way in may be lower. It lay 2.0 Å from the slab, and at -0.68 eV against the free molecule in rev-vdW-DF2. So no clear barrier over the gas was seen, but the potential may hide one further in. The layer moved by up to 0.5 Å in that relaxation, so a point further in may lie higher.", "in_rev-vdW-DF2": {"bonded": "Ir to 3 Ir; C to 1 Ir (×2); C to 3 Ir", "bonded_on_the_clean_face": "Ir to 3 Ir; C to 1 Ir (×2); C to 3 Ir", "bonds_to_the_slab_Å": {"Ir1–Ir(s)": [2.7, 2.78, 2.79], "C10–Ir(s)": [1.96], "C12–Ir(s)": [2.02], "C14–Ir(s)": [2.04, 2.08, 2.08]}, "own_bonds_Å": {"Ir1–C2": 2.26, "Ir1–C5": 2.19, "C2–C5": 1.41, "Ir1–C7": 2.2, "C5–C7": 1.43, "Ir1–C10": 2.17, "C10–O11": 1.18, "Ir1–C12": 1.97, "C12–O13": 1.19, "C14–O15": 1.24}, "bader_charge_e": -0.35, "bader_charges_e": {"Ir1": 0.56, "C2": -0.09, "C5": -0.05, "C7": -0.11, "C10": 0.83, "O11": -1.08, "C12": 0.8, "O13": -1.1, "C14": 0.54, "O15": -1.06}, "work_function_eV": {"the_layer_alone": 6.1, "with_it": 5.64}, "wavenumbers_cm-1": "48 56 68 77 105 122 141 150 190 215 238 255 312 338 360 370 386 418 446 453 461 471 500 530 593 798 808 915 961 974 1002 1018 1204 1225 1392 1453 1459 1491 1733 1814 3031 3048 3089 3119 3145", "to_the_nearest_spectators_Å": ["H9–O(l) 2.65", "O13–O(l) 3.13", "C14–C(l) 3.13"], "structure_Å": "Ir1 0.00 0.00 2.14; C2 -0.42 0.36 4.33; H3 -0.08 1.31 4.75; H4 -1.49 0.16 4.39; C5 0.51 -0.68 4.16; H6 1.57 -0.50 4.39; C7 0.15 -1.81 3.37; H8 0.94 -2.51 3.09; H9 -0.85 -2.24 3.45; C10 -0.24 2.15 1.98; O11 -0.34 2.98 2.81; C12 -1.91 -0.44 1.90; O13 -2.85 -0.62 2.60; C14 2.56 0.24 1.10; O15 2.36 0.34 2.31; Ir(s) 1.18 -0.60 -0.21; Ir(s) -0.19 1.85 0.05; Ir(s) -1.56 -0.57 -0.09; Ir(s) 3.94 -0.57 -0.18; Ir(s) 2.57 1.84 -0.23; O(l) -1.66 -4.71 2.94; O(l) -5.08 1.55 2.94; C(l) 5.30 1.59 1.80"}, "doubts": ["Some of these results are doubtful; see the notes after them."], "notes_on_the_results": {"doubts": ["Ir(CH2CHCH2)(CO)3* has a ligand that touches its Ir only by another atom than the usual C, which is 2.78 Å away.", "Ir(CH2CHCH2)(CO)3* is 0.66 eV higher in rev-vdW-DF2 in the lowest pose found with no bond past the usual limit.", "In rev-vdW-DF2 1 of 5 starts of Ir(CH2CHCH2)(CO)3* didn't stay as they were. The lowest of those became Ir(CH2CHCH2)(CO)2* + CO*, 0.37 eV above the given state, which may be short-lived.", "Ir(CH2CHCH2)(CO)3* on the clean face has a ligand that touches its Ir only by another atom than the usual C, which is 2.81 Å away.", "Ir(CH2CHCH2)(CO)3* on the clean face is 0.35 eV higher in rev-vdW-DF2 in the lowest pose found with no bond past the usual limit.", "In rev-vdW-DF2 2 of 6 starts of Ir(CH2CHCH2)(CO)3* on the clean face didn't stay as they were. The lowest of those became Ir(CH2CHCH2)(CO)2* + CO*, 0.31 eV below the given state, which may be short-lived.", "On PET-MAD 58 of 112 starts of Ir(CH2CHCH2)(CO)3* on the clean face broke up, so it may split as it lands. Its state is only the lowest that stayed whole."]}, "run_times": ["a search for a fragment's layers with the learned potential PET-MAD (212 atoms): 5,103 s on 16 vCPUs (AMD EPYC).", "anneals by molecular dynamics, and relaxations with a learned potential, and not DFT (168 atoms): 141 s on one shared H100.", "relaxations with a learned potential, and not DFT, 2 runs (168 to 183 atoms): 1 to 3 s each on one shared H100.", "rev-vdW-DF2 relaxation of a slab in our DFT code, 9 runs (168 to 183 atoms): 200 to 2,097 s each on 16 vCPUs (AMD EPYC, Intel Xeon).", "a run of our DFT code that needed more memory, 5 runs (168 to 183 atoms): 259 to 694 s each on 16 vCPUs (AMD EPYC, Intel Xeon).", "rev-vdW-DF2 single point on a slab in our DFT code, with a search for lower electronic states, 4 runs (168 to 183 atoms): 722 to 2,904 s each on 32 vCPUs (AMD EPYC, Intel Xeon).", "a search for a fragment's poses with the learned potential PET-MAD (165 atoms): 4,742 s on 16 vCPUs (AMD EPYC).", "a search for a fragment's poses among spectators with the learned potential PET-MAD (183 atoms): 4,087 s on 16 vCPUs (Intel Xeon).", "a search for spectators' places around a held fragment with the learned potential PET-MAD (183 atoms): 175 s on 16 vCPUs (Intel Xeon).", "r²SCAN+rVV10 single point on a slab in our DFT code, with a search for lower electronic states, 4 runs (168 to 183 atoms): 783 to 1,593 s each on 16 vCPUs (AMD EPYC, Intel Xeon).", "optB88-vdW single point on a slab in our DFT code, with a search for lower electronic states, 4 runs (168 to 183 atoms): 253 to 493 s each on 16 vCPUs (AMD EPYC, Intel Xeon).", "RPBE single point on a slab in our DFT code, with a search for lower electronic states, 4 runs (168 to 183 atoms): 226 to 297 s each on 16 vCPUs (AMD EPYC).", "rev-vdW-DF2 single point on a slab in our DFT code, with a search for lower electronic states, 2 runs (168 atoms): 134 to 275 s each on 16 vCPUs (AMD EPYC, Intel Xeon).", "rev-vdW-DF2 force constants of an adsorbate by finite differences in our DFT code, 3 runs (183 atoms): 1,624 to 4,273 s each on 16 vCPUs (AMD EPYC, Intel Xeon).", "rev-vdW-DF2 relaxation with a molecule's height held in our DFT code, with the learned potential PET-MAD choosing the steps, 2 runs (183 atoms): 1,911 to 3,716 s each on 16 vCPUs (Intel Xeon).", "a run of our DFT code that needed more memory (183 atoms): 623 s on 32 vCPUs (AMD EPYC).", "rev-vdW-DF2 single point on a slab in our DFT code, with a search for lower electronic states (183 atoms): 1,277 s on 60 vCPUs (AMD EPYC)."]}